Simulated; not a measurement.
{"formula": "LaRhAuAl2", "space_group": "P4/nmm", "property": "optical response and colour of a metal", "method": {"name": "r²SCAN", "program": "dft", "known_error": "In our tests on 21 metals, its reflectance near 633 nm missed the measured one by 4 percentage points in the median, but by 19 to 28 in copper, TiN and AuAl₂, and in an earlier test by 38 in VN."}, "notes": ["The spectrum is that of independent particles, without local fields or spin–orbit coupling. The free electrons' damping isn't calculated, but taken as 0.1 eV. The transitions between bands are smeared by 0.1 eV, and their lifetimes, which would smooth peaks and dips, are left out.", "A reflectance is a flat surface's at normal incidence, and the colour is that of its mirror reflection in daylight. They and ε are means over polarisations. The film is free-standing and has that mean ε, and the sunlight is AM1.5G. The sphere is far smaller than the wavelength, and a value for a range is a mean over photon energy.", "r²SCAN puts the filled d bands of Au too high, so any transitions from them begin too low, in a true metal by some tenths of an eV. r²SCAN misplaces the f levels of La, so the transitions from or to them are unreliable.", "The lowest plasmon is taken as the first energy at which ε₁ rises through zero with an ε₂ under 2, or under 5 if that zero is sharp. The strongest peak of energy loss can lie far higher. Over 8 eV ε₁ often grazes zero, so the plasmon can be many eV wide, and another zero could have counted. Its energy hasn't been tested against measurement."], "values": {"unscreened_plasma_energy_of_free_electrons_eV": 3.82, "least_unscreened_plasma_energy_over_polarisations_eV": 3.18, "polarisation_of_plasmon_and_onset": "across c", "lowest_plasmon_eV": 13.27, "interband_onset_eV": null, "reflectance_percent": {"450 nm": 52, "550 nm": 53, "633 nm": 53, "650 nm": 54}, "permittivity_at_633_nm": {"ε1": -2.1, "ε2": 16}, "interband_ε2": {"0.5 eV": 65, "0.75 eV": 46, "1 eV": 43, "1.25 eV": 30, "1.5 eV": 22, "2 eV": 16, "3 eV": 9.7, "5 eV": 6.7}, "plasmonic_quality_−ε1/ε2_at_633_nm": 0.13, "colour_CIELAB": {"L*": 78, "a*": 0, "b*": 1, "C*": 1}, "sunlight_absorbed_by_an_opaque_piece_percent": 41, "daylight_through_a_10_nm_film_percent": 27, "width_of_hyperbolic_range_eV": 0.0, "absorption_of_a_small_sphere_in_water_um2_per_um3": {"400 to 700 nm": 20, "700 to 1350 nm": 5.3}, "mean_interband_ε2_from_800_to_2500_nm": 40}, "structure": {"origin_choice": 2, "cell": {"a": 4.38, "c": 10.297}, "sites": [["La", "2c", 0.25, 0.25, 0.239], ["Rh", "2a", 0.75, 0.25, 0], ["Au", "2c", 0.25, 0.25, 0.6374], ["Al", "2b", 0.75, 0.25, 0.5], ["Al", "2c", 0.25, 0.25, 0.8895]], "relaxed_in": "r²SCAN", "starting_structure": "a calculated one from the Open Quantum Materials Database"}, "ground_state": {"method": "r²SCAN", "program": "dft", "energy_above_hull_meV_per_atom": 38, "magnetic_order": "none"}, "notes_on_the_results": {"notes": ["The free electrons' plasma energy is 3.82 eV (4.1 across c and 3.2 along c). The plasmon is given for light polarised across c, where the crystal conducts best. That polarisation's ε₁ first rises through zero at 3.70 eV, but with an ε₂ of 8.0 that is too damped to count as a plasmon. The lowest zero that is sharp, or has little loss, is the plasmon at 13.27 eV.", "Up to 8 eV, the mean ε₂ of the transitions between bands has local peaks of 66 at 0.5 eV and 10 at 4.4 eV. For light polarised across c, the ε₂ of the transitions between bands is already over 1 at 0.3 eV, the lowest energy that is looked at, so no onset is given. A clear window, in which it stays under 1 just above the plasmon, is looked for only where the plasmon lies under 5 eV.", "At 633 nm, depending on the polarisation, it reflects 54% across c and 51% along c, a contrast of 3 points.", "The absorption of a small sphere of it in water has no strong, clear peak between 0.5 and 5 eV, but rises to 74 μm² per μm³ by 5 eV. The sphere's plasmon needs ε₁ near −3.5 and a small ε₂.", "From 2.47 eV to 2.97 eV, ε₁ is negative for one polarisation and positive for another, and that is the widest of several such stretches. But to count as hyperbolic it has to be larger in size than ε₂ in both, and no such range is 0.05 eV wide. Within that stretch it comes nearest at 2.60 eV, where ε is −6.1 + 15i across c and 2.0 + 11i along c."]}, "run_times": {"this_property": ["r²SCAN single point with independent-particle optics (10 atoms, 294 k-points, 147-point k-mesh for the optics, 148 bands, k·p interpolation between the k-points): 2.1 min on 4 vCPUs (Intel Xeon)."]}}